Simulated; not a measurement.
{"formula": "TeSe", "space_group": "Fm-3m", "property": "optical response and colour of a metal", "method": {"name": "r²SCAN+rVV10", "program": "dft", "known_error": "In our tests on 21 metals, its reflectance near 633 nm missed the measured one by 4 percentage points in the median, but by 19 to 28 in copper, TiN and AuAl₂, and in an earlier test by 38 in VN."}, "notes": ["The spectrum is that of independent particles, without local fields or spin–orbit coupling. The free electrons' damping isn't calculated, but taken as 0.1 eV. The transitions between bands are smeared by 0.1 eV, and their lifetimes, which would smooth peaks and dips, are left out.", "A reflectance is a flat surface's at normal incidence, and the colour is that of its mirror reflection in daylight. They and ε are means over polarisations. The film is free-standing and has that mean ε, and the sunlight is AM1.5G. The sphere is far smaller than the wavelength, and a value for a range is a mean over photon energy.", "The lowest plasmon is taken as the first energy at which ε₁ rises through zero with an ε₂ under 2, or under 5 if that zero is sharp. The strongest peak of energy loss can lie far higher."], "caution": "The crystal's structure or ground state is in some doubt; see the notes after the results.", "values": {"unscreened_plasma_energy_of_free_electrons_eV": 11.32, "lowest_plasmon_eV": 6.06, "interband_onset_eV": null, "reflectance_percent": {"450 nm": 97, "550 nm": 97, "633 nm": 97, "650 nm": 97}, "permittivity_at_633_nm": {"ε1": -36, "ε2": 2.8}, "interband_ε2": {"0.5 eV": 93, "0.75 eV": 25, "1 eV": 9.1, "1.25 eV": 4.5, "1.5 eV": 2.6, "2 eV": 1.1, "3 eV": 0.43, "5 eV": 0.35}, "plasmonic_quality_−ε1/ε2_at_633_nm": 13, "colour_CIELAB": {"L*": 99, "a*": 0, "b*": 0, "C*": 0}, "sunlight_absorbed_by_an_opaque_piece_percent": 3, "daylight_through_a_10_nm_film_percent": 25, "absorption_of_a_small_sphere_in_water_um2_per_um3": {"400 to 700 nm": 1.4, "700 to 1350 nm": 0.24}, "mean_interband_ε2_from_800_to_2500_nm": 20}, "structure": {"cell": {"a": 5.978}, "sites": [["Te", "4a", 0, 0, 0], ["Se", "4b", 0.5, 0.5, 0.5]], "relaxed_in": "r²SCAN+rVV10", "starting_structure": "a calculated one from the Alexandria database"}, "ground_state": {"method": "r²SCAN+rVV10", "program": "dft", "energy_above_hull_meV_per_atom": 129, "magnetic_order": "none"}, "notes_on_the_results": {"notes": ["With the transitions between bands, the lowest plasmon lies at 6.06 eV, where the mean ε₁ rises through zero and ε₂, with the free electrons' part, is 0.44.", "Up to 8 eV, the mean ε₂ of the transitions between bands has a local peak of 0.50 at 4.0 eV. It is already over 1 at 0.3 eV, the lowest energy that is looked at, so no onset is given. But it falls under 1 higher up. Counting only energies below 5 eV, it stays there longest from 2.05 eV, and that stretch ends at 7.25 eV. A clear window, in which it stays under 1 just above the plasmon, is looked for only where the plasmon lies under 5 eV.", "Between 0.5 and 5 eV, a small sphere of it in water absorbs with its most prominent peak at 4.68 eV, where its cross-section for each volume is 987 μm² per μm³ and ε is −3.5 + 0.51i. The sphere's plasmon needs ε₁ near −3.5 and a small ε₂.", "The remaining notes are on the crystal's structure and ground state.", "Another structure of this formula, one from the Materials Project in space group P1, whose strongest bonds, judged by their lengths, form chains, lies 127 meV per atom below the crystal."]}, "run_times": {"this_property": ["r²SCAN+rVV10 single point with independent-particle optics (2 atoms, 10×10×10 k-mesh, 34 bands, k·p interpolation between the k-points): 13 s on 4 vCPUs (Intel Xeon)."]}}